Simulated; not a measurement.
{"formula": "PbSe", "space_group": "Fm-3m", "property": "a dopant's or impurity's charge states, levels and formation energy", "of": {"defect": "interstitial W"}, "series": ["Guests between the atoms in PbSe (Fm-3m)", "W between the atoms in different crystals"], "results": {"r²SCAN+rVV10": {"method": {"name": "r²SCAN+rVV10 supercell at one k-point, searched from several starting structures in PBEsol, corrected for its size, and set against HSE06's band edges, with the energies of the states that are stable or nearly so from a larger supercell of 128 atoms at four k-points", "program": "VASP 6.6.1 for the supercells and the alignment of the band edges, and our DFT code for the host's permittivities, gap in HSE06 and competing phases, with our own scripts for the search, the relaxations and the size correction", "known_error": "As it's run here, against 10 measured levels of interstitials (all in Si or Ge), this method was 0.08 eV off on average, or 7% of the gap (18% at worst), where guessing mid-gap is 27% off. Any that it didn't find in the gap (2) count as at its edge. That passed our mark. As it's run here, against 33 measured levels of 4d and 5d metals on a site (21 in Si or Ge), this method was 0.18 eV off on average, or 14% of the gap (35% at worst), and mostly too high, where guessing mid-gap is 26% off. Any that it didn't find in the gap (5) count as at its edge. That passed our mark. For impurities of all sorts it missed our pass mark in Ge, since it lacked over a fifth of the levels and it often mistook the change from one guest to another: 29 levels were 24% of the gap off on average, and mostly too high. The tests of the method as it's run here weren't blind: the calculation, and our rules for which values count, were refined after results on those cases had been seen, though nothing was fitted to them. Formation energies were checked only for 8 interstitial 3d metals in Si, and were 0.43 eV (16%) from measured ones on average, and mostly too low.", "formation_energies": "They are VASP's, all lowered by 0.07 eV, which is our DFT code's difference from it on single points at a charge of +4, each with its own elements. That is because VASP's PAW files here are lighter."}, "values": {"host_band_gap_in_HSE06_eV": 0.72, "stable_charges": [4, 3, 2], "further_charges_may_be_stable": true, "transition_levels": [{"charges": "+4/+3", "above_valence_band_eV": 0.55, "below_conduction_band_eV": 0.17}, {"charges": "+3/+2", "above_valence_band_eV": null, "below_conduction_band_eV": null}], "formation_energy_with_fermi_level_at_valence_band_top_eV": {"+6": 2.31, "+5": 2.26, "+4": 2.26, "+3": 2.81, "+2": null}, "formation_energy_with_fermi_level_in_mid_gap_eV": 3.7, "growth_for_these_energies": {"favours_the_defect": "most", "chemical_potentials_from_elements_at_0_K_eV": {"W": 0.0}, "in_equilibrium_with": ["elemental W"]}, "unpaired_electrons": {"+4": 2, "+3": 3}}, "bader_charges": {"method": "Bader's partition of r²SCAN+rVV10's density in our DFT code, on VASP's structures and spins, in units of e. They are usually much smaller than formal charges.", "by_the_cell's_charge": {"+4": {"guest": 1.18, "nearest_neighbours": [{"element": "Pb", "count": 1, "mean_charge": 0.86, "in_the_perfect_crystal": 0.96}, {"element": "Se", "count": 4, "mean_charge": -0.82, "in_the_perfect_crystal": -0.96}]}, "+3": {"guest": 1.04, "nearest_neighbours": [{"element": "Se", "count": 4, "mean_charge": -0.86, "in_the_perfect_crystal": -0.96}]}}}, "second_code": {"method": "Our DFT code repeated the stable states in r²SCAN+rVV10 as single points on VASP's structures and spins, with its own PAW files and its own energies of the elements. It then searched each for a lower electronic state, with the spin free and the atoms held. The structures, the band edges, any change in a larger supercell and any hydrogen-like estimate are taken from the first calculation, so those aren't checked.", "levels_above_valence_band": {"(+4/+3)": {"VASP_eV": 0.55, "dft_eV": 0.55, "difference_as_percent_of_the_gap": 0.6}}, "formation_energy_from_the_elements_in_mid_gap": {"VASP_eV": 3.77, "dft_eV": 3.7, "difference_as_percent": -1.9}, "search_by_charge": {"+4": "It found no state more than 0.05 eV lower.", "+3": "It found no state more than 0.05 eV lower."}}}, "HSE06": {"method": {"name": "HSE06 supercell at one k-point, with the atoms relaxed from where r²SCAN+rVV10 left them after a search in PBEsol, and corrected for its size, with r²SCAN+rVV10's changes of energy in a larger supercell of 128 atoms at four k-points", "program": "Our DFT code, after the semilocal runs in VASP 6.6.1, with our own scripts for the search, the relaxations and the size correction", "known_error": "As it's run here, against 9 measured levels of interstitials (all in Si or Ge), this method was 0.13 eV off on average, or 12% of the gap (28% at worst), where guessing mid-gap is 26% off. Any that it didn't find in the gap (2) count as at its edge. That missed our pass mark, since it lacked over a fifth of the levels. It gave no value for 1 more. As it's run here, against 33 measured levels of 4d and 5d metals on a site (21 in Si or Ge), this method was 0.12 eV off on average, or 10% of the gap (32% at worst), and mostly too high, where guessing mid-gap is 26% off. Any that it didn't find in the gap (6) count as at its edge. That passed our mark. For impurities of all sorts it missed our pass mark in Ge, since it lacked over a fifth of the levels and it often mistook the change from one guest to another: 30 levels were 24% of the gap off on average, and mostly too high. The tests of the method as it's run here weren't blind: the calculation, and our rules for which values count, were refined after results on those cases had been seen, though nothing was fitted to them."}, "values": {"host_band_gap_eV": 0.72, "stable_charges": null, "transition_levels": [{"charges": "+4/+3", "above_valence_band_eV": 0.55, "below_conduction_band_eV": 0.17}, {"charges": "+3/+2", "above_valence_band_eV": null, "below_conduction_band_eV": null}, {"charges": "+2/+1", "above_valence_band_eV": null, "below_conduction_band_eV": null}, {"charges": "+1/0", "above_valence_band_eV": null, "below_conduction_band_eV": null}], "capture_of_a_carrier": {"check_of_the_relaxation_energy": {"method": "r²SCAN+rVV10 in VASP, on its own structures, corrected for each cell's size", "in_the_first_supercell_at_one_k_point_eV": 0.26, "in_128_atoms_with_four_k_points_eV": 0.25}, "charge_before": 3, "captures": "hole", "zero_phonon_line_eV": 0.55, "relaxation_energy_eV": 0.22, "mean_phonon_energy_meV": 15, "huang_rhys_factor": 14.9, "classical_barrier_to_nonradiative_capture_eV": 0.11, "emission_peak_if_radiative_eV": 0.32, "emission_width_at_300_K_eV": 0.26}}}, "DD-RSH-CAM": {"method": {"name": "DD-RSH-CAM supercell at one k-point, with the atoms relaxed from where r²SCAN+rVV10 left them after a search in PBEsol, and corrected for its size, with r²SCAN+rVV10's changes of energy in a larger supercell of 128 atoms at four k-points", "program": "Our DFT code, after the semilocal runs in VASP 6.6.1, with our own scripts for the search, the relaxations and the size correction", "known_error": "As it's run here, against 9 measured levels of interstitials (all in Si or Ge), this method was 0.23 eV off on average, or 20% of the gap (54% at worst), and mostly too high, where guessing mid-gap is 26% off. Any that it didn't find in the gap (2) count as at its edge. That missed our pass mark, since it lacked over a fifth of the levels. It gave no value for 1 more. As it's run here, against 31 measured levels of 4d and 5d metals on a site (21 in Si or Ge), this method was 0.17 eV off on average, or 13% of the gap (32% at worst), and mostly too high, where guessing mid-gap is 25% off. Any that it didn't find in the gap (6) count as at its edge. That passed our mark. It gave no value for 2 more. For impurities of all sorts it missed our pass mark in Ge, since it lacked over a fifth of the levels and it often mistook the change from one guest to another: 30 levels were 23% of the gap off on average, and mostly too high. The tests of the method as it's run here weren't blind: the calculation, and our rules for which values count, were refined after results on those cases had been seen, though nothing was fitted to them."}, "values": {"host_band_gap_eV": 0.54, "stable_charges": null, "transition_levels": [{"charges": "+4/+3", "above_valence_band_eV": 0.36, "below_conduction_band_eV": 0.18}, {"charges": "+3/+2", "above_valence_band_eV": null, "below_conduction_band_eV": null}, {"charges": "+2/+1", "above_valence_band_eV": null, "below_conduction_band_eV": null}, {"charges": "+1/0", "above_valence_band_eV": null, "below_conduction_band_eV": null}], "capture_of_a_carrier": {"check_of_the_relaxation_energy": {"method": "r²SCAN+rVV10 in VASP, on its own structures, corrected for each cell's size", "in_the_first_supercell_at_one_k_point_eV": 0.26, "in_128_atoms_with_four_k_points_eV": 0.25}, "charge_before": 3, "captures": "hole", "zero_phonon_line_eV": 0.36, "relaxation_energy_eV": 0.17, "mean_phonon_energy_meV": 15, "huang_rhys_factor": 11.5, "classical_barrier_to_nonradiative_capture_eV": 0.05, "emission_peak_if_radiative_eV": null, "emission_width_at_300_K_eV": null}}}}, "formation_energy_from_the_elements_in_mid_gap": {"about": "The guest comes from its element at 0 K, and any atom that it replaces returns to its own, so no compound limits their chemical potentials. The Fermi level is in the middle of HSE06's gap, and each method has its own lowest charge there. The elements have r²SCAN's structures and magnetic orders in each method, but for weak moments and moves worth under 0.05 eV, and any change that r²SCAN found in a larger supercell is added in each. Unless it's noted otherwise, the r²SCAN and rev-vdW-DF2 values are VASP's, shifted by our DFT code's difference from it on single points in r²SCAN. The HSE06 value comes from the same code and supercells as its levels, with no dispersion forces. The rev-vdW-DF2 value comes from single points in VASP on r²SCAN's structures and spins, at each charge within 0.5 eV of the lowest in r²SCAN. HSE06's and rev-vdW-DF2's formation energies haven't been checked against measurements.", "r²SCAN+rVV10": {"program": "VASP, shifted towards our DFT code", "charge": 4, "energy_eV": 3.7}, "HSE06": {"no_value": "It isn't settled in this method."}, "rev-vdW-DF2": {"program": "VASP, shifted towards our DFT code", "charge": 4, "energy_eV": 3.89}, "agreement": {"on_the_sign": "they agree", "spread_eV": 0.19, "spread_as_percent_of_the_mean_size": 5}}, "explaining_quantities": {"about": "These are for the first supercell, and the charges that came out stable, except those whose energy is only an estimate. Each functional relaxes from the last one's structure, and stops once it's predicted to gain under 8 meV more (16 in r²SCAN, after its first step), so distances may be a few hundredths of an Å off its own minimum, or still the last one's. One k-point can split bonds that should be equal, by as much as 6% for a soft centre in a narrow gap, and so a splitting of that size doesn't show a real distortion. A guest's move off its site may be false too. Orbitals are Kohn–Sham ones at the supercell's one k-point, which misses the band edges, and count from that functional's own valence-band top with no correction for the cell's charge, so they aren't transition levels. The nearest atoms needn't all be bonded.", "host_band_edges_on_r²SCAN+rVV10's_structure_with_the_mean_potentials_aligned": {"r²SCAN+rVV10": {"valence_band_top_eV": 0.0, "conduction_band_bottom_eV": 0.57}, "HSE06": {"valence_band_top_eV": -0.12, "conduction_band_bottom_eV": 0.6}}, "host_static_permittivity_in_r²SCAN_principal_values": [215.4, 215.4, 215.4], "r²SCAN+rVV10": {"moments_and_shares": "within VASP's atomic spheres", "by_charge": {"+4": {"nearest_atoms_Å": {"Se": [2.45, 2.47, 2.47, 2.55], "Pb": [2.94]}, "largest_move_of_a_host_atom_Å": 0.51, "the_cell's_moment_μB": 2, "moment_on_the_guest_μB": 1.48, "highest_filled_orbital": {"eV": -0.05, "percent_on_the_guest": 54}, "lowest_empty_orbital": {"eV": 0.56, "percent_on_the_guest": 37}}, "+3": {"nearest_atoms_Å": {"Se": [2.44, 2.58, 2.59, 2.59], "Pb": [2.98, 3.01, 3.02]}, "largest_move_of_a_host_atom_Å": 0.47, "the_cell's_moment_μB": 3, "moment_on_the_guest_μB": 1.9, "highest_filled_orbital": {"eV": 0.16, "percent_on_the_guest": 39}, "lowest_empty_orbital": {"eV": 0.63, "percent_on_the_guest": 22}}}}, "HSE06": {"moments_and_shares": "Hirshfeld's and Voronoi's, in our DFT code", "by_charge": {"+4": {"is_settled": false, "nearest_atoms_Å": {"Se": [2.44, 2.45, 2.46, 2.54], "Pb": [2.91]}, "largest_move_of_a_host_atom_Å": 0.49, "the_cell's_moment_μB": 2, "moment_on_the_guest_μB": 1.4, "highest_filled_orbital": {"eV": -0.23, "percent_on_the_guest": 33}, "lowest_empty_orbital": {"eV": 0.81, "percent_on_the_guest": 18}}, "+3": {"is_settled": false, "nearest_atoms_Å": {"Se": [2.44, 2.56, 2.57, 2.57], "Pb": [2.99, 3.0, 3.02]}, "largest_move_of_a_host_atom_Å": 0.47, "the_cell's_moment_μB": 3, "moment_on_the_guest_μB": 1.85, "highest_filled_orbital": {"eV": 0.16, "percent_on_the_guest": 26}, "lowest_empty_orbital": {"eV": 0.88, "percent_on_the_guest": 9}}}}, "DD-RSH-CAM": {"moments_and_shares": "Hirshfeld's and Voronoi's, in our DFT code", "by_charge": {"+4": {"is_settled": false, "nearest_atoms_Å": {"Se": [2.46, 2.46, 2.47, 2.53], "Pb": [2.93]}, "largest_move_of_a_host_atom_Å": 0.48, "the_cell's_moment_μB": 2, "moment_on_the_guest_μB": 1.44, "highest_filled_orbital": {"eV": -0.38, "percent_on_the_guest": 28}, "lowest_empty_orbital": {"eV": 0.62, "percent_on_the_guest": 18}}, "+3": {"is_settled": false, "nearest_atoms_Å": {"Se": [2.45, 2.56, 2.56, 2.57], "Pb": [2.98, 3.0, 3.02]}, "largest_move_of_a_host_atom_Å": 0.46, "the_cell's_moment_μB": 3, "moment_on_the_guest_μB": 1.88, "highest_filled_orbital": {"eV": 0.03, "percent_on_the_guest": 25}, "lowest_empty_orbital": {"eV": 0.71, "percent_on_the_guest": 8}}}}}, "structure": {"host": {"relaxed_in": "r²SCAN+rVV10", "relaxed_by": "our DFT code", "cell": {"a": 6.141}, "sites": [["Pb", "4a", 0, 0, 0], ["Se", "4b", 0.5, 0.5, 0.5]], "starting_structure": "a measured one from the Crystallography Open Database"}, "defect_in_r²SCAN+rVV10": {"supercell_vectors_Å": [[9.211, 0.0, -9.211], [0.0, 9.211, -9.211], [9.211, 9.211, 0.0]], "the_16_nearest_atoms_from_the_guest_by_charge_Å": {"+4": [["Se", -1.3, 1.59, 1.33], ["Se", -1.27, -1.34, -1.64], ["Se", 1.65, -1.29, 1.3], ["Se", 1.54, 1.34, -1.52], ["Pb", -1.65, -1.79, 1.64], ["Pb", -1.62, 1.87, -2.01], ["Pb", 2.01, 1.91, 1.6], ["Pb", 1.95, -1.77, -1.97], ["Se", -4.43, -1.46, 1.39], ["Se", -1.36, -1.48, 4.44], ["Se", -1.34, -4.56, 1.38], ["Pb", -1.4, 1.6, 4.48], ["Pb", -4.49, 1.62, 1.38], ["Se", -4.49, 1.55, -1.67], ["Pb", 1.72, -4.56, 1.37], ["Pb", 1.72, -1.53, 4.5]], "+3": [["Se", -1.35, 1.47, 1.4], ["Se", 1.68, -1.59, 1.15], ["Se", -1.11, -1.63, -1.67], ["Se", 1.67, 1.1, -1.65], ["Pb", -1.59, -1.99, 1.56], ["Pb", -1.61, 1.54, -2.02], ["Pb", 2.03, 1.57, 1.6], ["Pb", 1.93, -1.99, -1.96], ["Pb", -4.48, 1.35, 1.32], ["Pb", -1.35, 1.34, 4.48], ["Pb", -1.35, 4.51, 1.29], ["Se", -1.29, -1.73, 4.42], ["Se", -4.43, -1.72, 1.32], ["Se", -1.29, 4.43, -1.74], ["Se", -4.45, 1.29, -1.74], ["Se", 1.76, 1.29, 4.47]]}}}, "notes": {"on all the methods": ["Charges from +6 to 0 were calculated, in a supercell of 54 atoms whose images lie 13.0 Å apart. There, at one mean-value k-point, away from Γ, VASP relaxed 167 defect structures with PBEsol, and then, with r²SCAN+rVV10, the best at each charge that the defect held. A relaxation stops, often at its first step in the second functional, once it is predicted to gain under 4 meV more in the first or 8 meV in the second (16 after its first step), and that gain is counted. One that runs out of steps may have up to 50 meV left. The size correction (after Kumagai and Oba) uses a static permittivity of over 200. Of the structures in PBEsol, 136 began from random places, at charges of +6, +5, +4, +3, +2, +1 and 0. An earlier best structure at each such charge was also relaxed further in PBEsol, towards a tolerance of 0.2 meV. Where PBEsol left other forms near the best there, the lowest few were relaxed in r²SCAN+rVV10 too. Last, two in PBEsol began from the best structure of a nearby charge. That stage found no clearly lower state that is counted. Since the first supercell's size can decide between close structures, three more of them, at charges of +2 and +1, were relaxed in r²SCAN+rVV10 in a larger one too. No clearly lower state came of that.", "Only its likeliest places and some random ones were calculated, so a lower one may have been missed.", "A guest that takes a host atom's site, and leaves that atom between the others, can count as this defect too, but the search often misses such forms. The values aren't compared with those of the two as separate defects, which may cost less.", "Only the nearest neighbours are listed, so longer bonds may be left out.", "Every value leaves out spin–orbit coupling, which in r²SCAN+rVV10 narrows the host's gap by 0.54 eV (95%). It is strong in the 5d shell of W, so any level or spin that involves that shell is less sure.", "The host was relaxed with its symmetry kept. On a coarser k-mesh that both codes took, VASP's gap with the supercell's PAW files differs from our DFT code's in HSE06 by +0.020 eV (+2.7%), and in DD-RSH-CAM by +0.061 eV (+11.4%). The conduction-band bottom is set by our DFT code's gap, so depths below it from VASP's cells would change by as much against VASP's own.", "DD-RSH-CAM's share of exact exchange comes from the electronic permittivity in r²SCAN, and wasn't made self-consistent. Fitted to the screening in the random-phase approximation on r²SCAN's bands, its inverse range is 1.19 Å⁻¹.", "Spin–orbit coupling closes the host's gap in r²SCAN, or nearly does, and may invert its bands, so that gap's change may understate how far the edges move.", "The search can still miss a lower structure. In 91 settled defects of a random sample, twelve further random starting structures at each charge that they held lowered the least energy at some Fermi level by over 0.1 eV in 11, in r²SCAN's first supercell. The median of those falls was 0.4 eV (17% of the gap), and the largest 1.9 eV. Counting unstable charges too, 27 of 424 states fell by over 0.1 eV. This record's search had one more round than was tested there, and how often that still misses a structure wasn't measured.", "To scale any error here, 0.1 eV is 14% of this crystal's gap in HSE06. The tests and other runs of ours that the methods' notes cite mostly used earlier builds of the programs."], "on r²SCAN+rVV10": ["Aligned by the mean electrostatic potential, HSE06's valence-band top lies 0.12 eV below r²SCAN+rVV10's, and its conduction-band bottom 0.03 eV above r²SCAN+rVV10's, whose gap is 0.57 eV with the supercell's settings. Unless it is said below, a deep level stays put while those edges move, so its depth changes by that edge's shift.", "With r²SCAN+rVV10, VASP also relaxed the states that are stable or nearly so in a larger supercell, of 128 atoms whose images lie 17.4 Å apart, and corrected them likewise. That changed their energies by −0.07 eV at +6, +0.04 eV at +5, −0.03 eV at +4, +0.09 eV at +3, +0.28 eV at +2, +0.34 eV at +1 and +0.34 eV at 0. In that cell they and the perfect crystal were last relaxed with four k-points in place of one, which by itself changed their energies by up to 0.03 eV, except that a state with a trapped or a widely spread carrier kept one, and takes that change from a state without it. The results include those changes, while the structures and the relaxation that follows a capture are the first cell's. Any other charge takes the change of the nearest one that was repeated. Counting from the valence-band top, the first cell alone gave (+5/+4) at 0.07 eV; (+4/+3) at 0.43 eV; (+3/+2) at 0.66 eV; (+2/+1) not settled; (+1/0) not settled. A still larger cell might move (+4/+3) by up to as much again, either way.", "The level (+3/+2) isn't given: a further electron may well be held like the one before it, but this method can't show how deeply. It isn't known whether the defect can turn negative.", "At a charge of +4, with two unpaired electrons and 86% of the atoms' spin on one W, it has 4 Se at 2.45 to 2.55 Å and 1 Pb at 2.94 Å. At a charge of +3, with three unpaired electrons and 80% of the atoms' spin on one W, it has 4 Se at 2.44 to 2.59 Å.", "At a charge of +3 the defect can capture a hole from the valence-band top, which frees 0.55 eV. The atoms then move, by 6.0 amu^½ Å in mass-weighted distance, and give 0.26 eV to phonons, so the emission peaks at 0.28 eV. Of that relaxation, 0.05 eV is the correction for the cell's size, mostly for the ions' polarisation beyond it. The motion and its forces are only those within the cell. By the forces that set off that motion, the phonons' mean energy is 16 meV, and so the Huang–Rhys factor is 16. That makes the band 0.15 eV wide at half its height in the cold, and 0.28 eV at 300 K. The two states' parabolas cross 0.08 eV up, which is the classical barrier to capture without light. Any error in HSE06's gap passes into these energies. Stiff modes rule the phonons' mean energy, so the Huang–Rhys factor is a lower bound. This isn't the light of a transition within W's own d or f shells, which wasn't calculated. In our tests of an earlier version of this method in GaN, emission peaks were 0.15 to 0.9 eV too low, or 4 to 26% of its gap.", "Where W has a partly filled d or f shell, its levels are less sure, since r²SCAN misplaces such a shell.", "These further numbers aren't settled. By r²SCAN+rVV10's own states, at +6, +5, +4, +3, +2, +1 and 0, (+2/+1) lies 0.09 eV inside the conduction band, (+3/+2) lies 0.13 eV inside the conduction band and (+1/0) lies 0.17 eV inside the conduction band. A carrier in a wide orbital is counted from its band edge there, and moves with it from r²SCAN to HSE06. The energy of so spread an electron depends on the cell. At its one k-point, the perfect crystal's lowest empty level lies 0.33 eV above the conduction-band bottom.", "Whether a charge more negative than +2 is stable isn't known, since that turns on an energy that this method can't give.", "These numbers aren't settled, and are only for information. With the Fermi level at the valence-band top, the formation energy came out at 3.52 eV or less at a charge of +2, 4.24 eV or less at +1 and 4.96 eV or less at 0. A bound isn't a run's energy, but that of the next charge with a weakly bound carrier added.", "The chemical potentials rest on energies at 0 K in r²SCAN+rVV10, by our DFT code, of the elements, the host and any competing phases, each relaxed within its symmetry and searched for lower magnetic states in small cells. Those phases were picked from lists of known and predicted crystals by earlier calculations and learned potentials' estimates, so one may have been missed. Unmeasured cells that seem to be only the host with a little of the guest weren't counted."], "on HSE06": ["Our DFT code then relaxed the perfect cell and nine of the defect's structures in HSE06, on the same lattice but without dispersion forces. The perfect cell's atoms hardly moved. The valence-band top is the perfect cell's highest level, moved by HSE06's step from its k-point to the true top, and the gap of 0.7 eV is HSE06's by our DFT code.", "At each structure's end our DFT code searched for a lower electronic state, with the net spin free. The atoms were held in that search, so it can miss a state that is lower only once they have moved. For the states that count it found none more than 0.03 eV lower.", "With r²SCAN+rVV10, VASP also relaxed the states that are stable or nearly so in a larger supercell, of 128 atoms whose images lie 17.4 Å apart, and corrected them likewise. That changed their energies by −0.07 eV at +6, +0.04 eV at +5, −0.03 eV at +4, +0.09 eV at +3, +0.28 eV at +2, +0.34 eV at +1 and +0.34 eV at 0. In that cell they and the perfect crystal were last relaxed with four k-points in place of one, which by itself changed their energies by up to 0.03 eV, except that a state with a trapped or a widely spread carrier kept one, and takes that change from a state without it. HSE06 wasn't run in that cell, and its energies at those charges are given the same changes. A still larger cell might move a level by up to as much again, either way. Any other charge takes the change of the nearest one that was repeated.", "As the Fermi level rises through the gap, the defect's charge seems to go from +4 to +3, then +2, then +1, then 0. (+4/+3) lies 0.55 eV above the valence-band top and 0.17 eV below the conduction-band bottom. (+3/+2) isn't settled: at a charge of +2, a further electron may well be held like the one before it, but this method can't show by how much. (+2/+1) isn't settled: at a charge of +2, a further electron may well be held like the one before it, but this method can't show by how much. (+1/0) isn't settled: at a charge of +1, a further electron may well be held like the one before it, but this method can't show by how much. It isn't known whether the defect can turn negative.", "Counting from the valence-band top, the study from r²SCAN+rVV10's energies, in the same gap, has (+4/+3) at 0.55 eV; (+3/+2) not settled; (+2/+1) not settled; (+1/0) not settled. Not all of that study's levels are settled.", "At a charge of +4, with two unpaired electrons and 68% of the atoms' spin on one W, it has 4 Se at 2.44 to 2.54 Å and 1 Pb at 2.91 Å. At a charge of +3, with three unpaired electrons and 62% of the atoms' spin on one W, it has 4 Se at 2.44 to 2.57 Å.", "The defect's own relaxation in HSE06 gained 0.03 eV at +6, 0.02 eV at +5, 0.01 eV at +4, 0.02 eV at +3, 0.01 eV at +2, 0.02 eV at +1 and 0.02 eV at 0.", "At a charge of +3 the defect can capture a hole from the valence-band top, which frees 0.55 eV. The atoms then move, by 6.1 amu^½ Å in mass-weighted distance, and give 0.22 eV to phonons, so the emission peaks at 0.32 eV. Of that relaxation, 0.04 eV is the correction for the cell's size, mostly for the ions' polarisation beyond it. The motion and its forces are only those within the cell. By the forces that set off that motion, the phonons' mean energy is 15 meV, and so the Huang–Rhys factor is 15. That makes the band 0.14 eV wide at half its height in the cold, and 0.26 eV at 300 K. The two states' parabolas cross 0.11 eV up, which is the classical barrier to capture without light. Any error in HSE06's gap passes into these energies. Stiff modes rule the phonons' mean energy, so the Huang–Rhys factor is a lower bound. This isn't the light of a transition within W's own d or f shells, which wasn't calculated. This hybrid's light, as it's calculated here, wasn't checked against measurement.", "Where W has a partly filled d or f shell, its levels are less sure, since its starting structures and spins come from semilocal functionals, and a hybrid too can misplace such a shell.", "These further numbers aren't settled. By HSE06's own states, at +6, +5, +4, +3, +2, +1 and 0, (+2/+1) lies 0.10 eV inside the conduction band, (+3/+2) lies 0.13 eV inside the conduction band and (+1/0) lies 0.37 eV inside the conduction band. The energy of so spread an electron depends on the cell. At its one k-point, the perfect crystal's lowest empty level lies 0.36 eV above the conduction-band bottom, and the electron gains up to 0.08 eV by exchange with itself."], "on DD-RSH-CAM": ["Our DFT code then relaxed the perfect cell and nine of the defect's structures in DD-RSH-CAM, on the same lattice but without dispersion forces. The perfect cell's atoms hardly moved. The valence-band top is the perfect cell's highest level, moved by DD-RSH-CAM's step from its k-point to the true top, and the gap of 0.5 eV is DD-RSH-CAM's by our DFT code. DD-RSH-CAM's share of exact exchange falls from 100% at short range to 6% at long range, which is the inverse of the crystal's electronic permittivity, and is half way between at 0.4 Å.", "At each structure's end our DFT code searched for a lower electronic state, with the net spin free. The atoms were held in that search, so it can miss a state that is lower only once they have moved. For the states that count it found none more than 0.03 eV lower.", "With r²SCAN+rVV10, VASP also relaxed the states that are stable or nearly so in a larger supercell, of 128 atoms whose images lie 17.4 Å apart, and corrected them likewise. That changed their energies by −0.07 eV at +6, +0.04 eV at +5, −0.03 eV at +4, +0.09 eV at +3, +0.28 eV at +2, +0.34 eV at +1 and +0.34 eV at 0. In that cell they and the perfect crystal were last relaxed with four k-points in place of one, which by itself changed their energies by up to 0.03 eV, except that a state with a trapped or a widely spread carrier kept one, and takes that change from a state without it. DD-RSH-CAM wasn't run in that cell, and its energies at those charges are given the same changes. A still larger cell might move a level by up to as much again, either way. Any other charge takes the change of the nearest one that was repeated.", "As the Fermi level rises through the gap, the defect's charge seems to go from +4 to +3, then +2, then +1, then 0. (+4/+3) lies 0.36 eV above the valence-band top and 0.18 eV below the conduction-band bottom. (+3/+2) isn't settled: at a charge of +2, a further electron may well be held like the one before it, but this method can't show by how much. (+2/+1) isn't settled: at a charge of +2, a further electron may well be held like the one before it, but this method can't show by how much. (+1/0) isn't settled: at a charge of +1, a further electron may well be held like the one before it, but this method can't show by how much. It isn't known whether the defect can turn negative.", "Counting from the valence-band top, the study from r²SCAN+rVV10's energies, in HSE06's gap of 0.7 eV, has (+4/+3) at 0.55 eV; (+3/+2) not settled; (+2/+1) not settled; (+1/0) not settled. That puts (+4/+3) 0.17 eV below HSE06's conduction-band bottom. Not all of that study's levels are settled.", "At a charge of +4, with two unpaired electrons and 70% of the atoms' spin on one W, it has 4 Se at 2.46 to 2.53 Å and 1 Pb at 2.93 Å. At a charge of +3, with three unpaired electrons and 63% of the atoms' spin on one W, it has 4 Se at 2.45 to 2.57 Å and 1 Pb at 2.98 Å.", "The defect's own relaxation in DD-RSH-CAM gained 0.01 eV at +6, 0.01 eV at +5, 0.02 eV at +4, 0.02 eV at +3, 0.02 eV at +2, 0.02 eV at +1 and 0.03 eV at 0.", "At a charge of +3 the defect can capture a hole from the valence-band top, which frees 0.36 eV. The atoms then move, by 5.8 amu^½ Å in mass-weighted distance, and give 0.17 eV to phonons, so the emission peaks at 0.19 eV. By the forces that set off that motion, the phonons' mean energy is 15 meV, and so the Huang–Rhys factor is 11. That makes the band 0.12 eV wide at half its height in the cold, and 0.22 eV at 300 K. The two states' parabolas cross 0.05 eV up, which is the classical barrier to capture without light. Any error in DD-RSH-CAM's gap passes into these energies. Stiff modes rule the phonons' mean energy, so the Huang–Rhys factor is a lower bound. This isn't the light of a transition within W's own d or f shells, which wasn't calculated. By these energies so much of what the capture frees goes to phonons that it would hardly give light, so its peak and width are only for information. This hybrid's light, as it's calculated here, wasn't checked against measurement.", "Where W has a partly filled d or f shell, its levels are less sure, since its starting structures and spins come from semilocal functionals, and a hybrid too can misplace such a shell.", "These further numbers aren't settled. By DD-RSH-CAM's own states, at +6, +5, +4, +3, +2, +1 and 0, (+2/+1) lies 0.11 eV inside the conduction band, (+3/+2) lies 0.16 eV inside the conduction band and (+1/0) lies 0.46 eV inside the conduction band. The energy of so spread an electron depends on the cell. At its one k-point, the perfect crystal's lowest empty level lies 0.36 eV above the conduction-band bottom, and the electron gains up to 0.10 eV by exchange with itself."]}, "run_times": ["HSE06 single point, with a search for lower states, in our DFT code, 2 runs (54 to 55 atoms): 607 to 884 s each on 8 vCPUs (AMD EPYC, Intel Xeon).", "HSE06 relaxation, with a search for lower states, in our DFT code, 10 runs (54 to 55 atoms): 148 to 3,394 s each on 8 vCPUs (AMD EPYC, Intel Xeon).", "HSE06 band edges of the host in our DFT code (2 atoms): 20 s on 16 vCPUs (Intel Xeon).", "DD-RSH-CAM single point, with a search for lower states, in our DFT code, 2 runs (54 to 55 atoms): 365 to 783 s each on 8 vCPUs (AMD EPYC, Intel Xeon).", "DD-RSH-CAM relaxation, with a search for lower states, in our DFT code, 10 runs (54 to 55 atoms): 186 to 6,026 s each on 8 vCPUs (AMD EPYC, Intel Xeon).", "DD-RSH-CAM band edges of the host in our DFT code (2 atoms): 16 s on 16 vCPUs (Intel Xeon).", "HSE06 single point of a reference in our DFT code (1 atoms): 14 s on 8 vCPUs (AMD EPYC).", "r²SCAN+rVV10 single point, with a search for lower states, in our DFT code, 3 runs (54 to 55 atoms): 60 to 192 s each on 8 vCPUs (AMD EPYC, Intel Xeon).", "r²SCAN+rVV10 single point of a reference in our DFT code (1 atoms): 3 s on 8 vCPUs (AMD EPYC)."]}